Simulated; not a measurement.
{"what": "the Hf 4f and O 1s XPS lines at a defect", "defect": "a vacancy of O", "place": "3.5 Å into the monoclinic HfO₂ from interface 2, monoclinic HfO₂(001) over amorphous SiO₂", "stack": "monoclinic HfO₂(001) on amorphous SiO₂", "series": ["XPS lines: the O vacancy in a stack of monoclinic HfO₂(001) on amorphous SiO₂, by its depth at interface 2, monoclinic HfO₂(001) over amorphous SiO₂"], "model": "The clean cell has 267 atoms and is 11.5 × 11.6 Å in the plane. It repeats 13 Å of monoclinic HfO₂ and 14 Å of amorphous SiO₂, with no vacuum. The periodic stack has 13 Å of monoclinic HfO₂(001), at its own lattice, and 14 Å of amorphous SiO₂, with two abrupt interfaces and no hydrogen. The glass was melted and quenched between the crystal's faces, with springs to keep the crystal whole, on the learned potential NEP89, and then annealed on the learned potential PET-MAD, while a restraint kept the layers from polarising along the normal. This one was chosen from 8 that r²SCAN relaxed, by their energies, gaps, built-in fields and odd coordinations. r²SCAN aged it by keeping whichever of 377 local disturbances lowered it, and relaxed its atoms and its period. It is one model of many possible local structures.", "method": "XPS binding energies by ΔSCF in VASP 6.6.1, with plane waves to 420 eV and PAW potentials, in the screened hybrid HSE06, the meta-GGA r²SCAN and the GGA PBEsol, each self-consistent. A binding energy is the total energy with one core electron taken from one atom, less the ground state's, with the atoms held. The valence electrons relax about the hole. The hole is spherical and has no spin, and the other core electrons are frozen, so there are no multiplets, spin–orbit splittings, satellites or widths. The structures were relaxed beforehand in our DFT code's HSE06. The runs have the one k-point (¼, ¼, ¼). The electron leaves the cell, and the hole's periodic images are removed by this study's own solution of Komsa and Pasquarello's model, with the layers' calculated optical permittivities. That leaves a lone hole at its nearest interface, with the thick layer on each side going on for ever, and with any layer of under 8.5 Å between them as it is. No layer has free carriers. The defect has the lowest form that a search found near its site, from starts that were built by rule or proposed by learned potentials. It's named as it was built, and its bonds show what it became. Only a few of the added and near atoms have a hole. Most near ones were picked for a bond to an added atom or for the largest change of their potential in our DFT code, so they aren't typical. Each charge has the spin that a search for lower electronic states found in our DFT code, and keeps it with the hole. Of the charges that stayed at the defect, those given are up to three that HSE06 has lowest as the Fermi level crosses the gap of monoclinic HfO₂, with the one at its top, and the neutral one of a bare O vacancy. None under −4 was tried, and those over +4 only for some impurities and added protons. The defect's own images are removed by that model too, with static permittivities, and its cell is lined up with the clean stack at the far atoms. The PAW files are Hf_sv_GW, O and Si_GW. VASP's warning from BRMIX comes once, as a charged cell's run starts from neutral atoms' densities, and is harmless there. Where mixing didn't settle, a run went on by direct minimisation, and any error from FEXCP is that first try's.", "known_errors": "Against measurements, this study's HSE06 values (r²SCAN's at metals) were off on average by 0.32 eV (28.4%) in 55 shifts of atoms at interfaces or defects (with the right sign in 50 of the 51 of 0.3 eV or more), 0.33 eV (12.1%) in 16 shifts between layers (with the right sign in 16 of the 16 of 0.3 eV or more) and 0.42 eV (42% of a typical shift of 1 eV) in 38 lines counted from another element's or from a metal's Fermi level. Our marks are 25% with nine right signs in ten for each of the first two groups, and 0.5 eV for the third. By those, the first misses. Without GeO₂'s values, whose miss led us to change Ge's PAW file, the first group was 0.29 eV (26.6%) off, and the first misses. 49 more measured values have no calculated one. A measured peak's assignment to a bonding is itself often inferred, and some were measured on another shell, as Ga's and Ge's 3d. Of the shifts in the first two groups, O's 12 were 0.50 eV (32.1%) off. As a test of the frozen core, HSE06's shifts between gas molecules were set against all-electron ΔSCF in PySCF: Hf 4f was, on average over 3 shifts, 0.29 eV (21%) too large; O 1s was, on average over 15 shifts, 0.02 eV (1%) off. In r²SCAN, a cell of twice the area moved six shifts in three clean stacks by up to 0.04 eV (4% of a shift of 1 eV), and a 4 × 4 mesh of k-points by up to 0.01. A shift between two layers includes this model's interface dipole. Its error can only be judged from the band offsets, which have the functional's own error too. In our DFT code's HSE06 its barrier for holes from monoclinic HfO₂ into amorphous SiO₂, as a mean over its interfaces, is 0.44 eV (43%) under the median of 2 laboratories' measurements. Over this study's defects the size checks average 0.02, 0.03 and 0.07 eV at charges 0, ±1 and ±2 (about 9, 3 and 6% of the initial-state changes), though far-reaching forms have none. At ±3 and ±4, where few have one, the correction for the defect's images averages 0.4 eV (25%). No higher charge has one, so those are the least sure. ", "notes": ["With the defect in charge +2, the defect has rebonded, and left the site at which it was built; O131 lies 2.5 Å from its own site in the clean stack; O131 has moved onto the site of O99."], "conventions": "A shift is positive where the binding energy is higher, and counts from a layer's mean line in the clean stack: Hf 4f and O 1s from that of the monoclinic HfO₂. A mean line is that of the layer's regular inner atoms, with their mean initial state and the mean screening of up to three of them. A shift's initial-state part is that of the core's Kohn–Sham level in the ground state, and its final-state part is the rest, which comes from how the hole is screened. Each binding energy is calculated as a difference from the same line in a gas, and put on an absolute scale by the measured O 1s at 539.9 eV in H₂O (as given in Huang, J. Chem. Theory Comput., 20, 7990, 2024). A shift uses no measured value. The valence edge of monoclinic HfO₂ is its bulk's, at the layer's middle in the clean stack, in each functional's own bands, and a crystal's includes spin–orbit coupling. Its distance from this cell's last filled level is our DFT code's, with r²SCAN's for PBEsol. A measurement from the Fermi level is higher by that level's height over the edge. An IAO charge is an atom's charge in our DFT code's intrinsic atomic orbitals, in HSE06, without the hole. Atoms keep their numbers in the clean stack. A depth counts from the plane that divides two layers, which an interface's own atoms can lie on either side of. Interface 1 is monoclinic HfO₂(001) under amorphous SiO₂. Interface 2 is monoclinic HfO₂(001) over amorphous SiO₂. Added atoms follow the last. A change is an atom's binding energy with the defect, less its own in the clean stack. Places in Å count from the defect's centre, with z across the layers. A size check is what a cell of twice the area, relaxed again, would add to a line's initial-state part, going by the potential at that atom in our DFT code's HSE06. The values don't include it.", "mean_lines_of_the_clean_stack": [{"line": "Hf 4f", "layer": "monoclinic HfO₂", "inner_atoms": 30, "of_which_a_hole_counts_in_the_mean": 3, "shift_eV": "the zero", "Hf 4f binding energy from the valence edge of monoclinic HfO₂, less that of gaseous HfF₄ from the vacuum, eV": {"HSE06": -11.63, "r²SCAN": -10.85, "PBEsol": -10.58}, "standard_deviation_of_their_initial_state_shifts_in_PBEsol_eV": 0.09, "slope_of_the_layer's_initial_state_shifts_along_z_in_PBEsol_eV_per_nm": 0.04, "part of the line that is screening by the other layers, in the continuum model, eV": 0.05}, {"line": "O 1s", "layer": "monoclinic HfO₂", "inner_atoms": 50, "of_which_a_hole_counts_in_the_mean": 3, "shift_eV": "the zero", "O 1s binding energy from the valence edge of monoclinic HfO₂, eV": {"HSE06": 527.41, "r²SCAN": 528.12, "PBEsol": 528.53}, "standard_deviation_of_their_initial_state_shifts_in_PBEsol_eV": 0.21, "slope_of_the_layer's_initial_state_shifts_along_z_in_PBEsol_eV_per_nm": 0.04, "part of the line that is screening by the other layers, in the continuum model, eV": 0.05}, {"line": "O 1s", "layer": "amorphous SiO₂", "inner_atoms": 38, "of_which_a_hole_counts_in_the_mean": 3, "shift_eV": {"HSE06": 1.82, "r²SCAN": 1.88, "PBEsol": 1.8}, "O 1s binding energy from the valence edge of monoclinic HfO₂, eV": {"HSE06": 529.23, "r²SCAN": 530.0, "PBEsol": 530.33}, "standard_deviation_of_their_initial_state_shifts_in_PBEsol_eV": 0.17, "slope_of_the_layer's_initial_state_shifts_along_z_in_PBEsol_eV_per_nm": 0.07, "part of the line that is screening by the other layers, in the continuum model, eV": -0.1}], "the_same_atoms_in_the_clean_stack": [{"atom": "Hf7", "place": "1.7 Å into the monoclinic HfO₂ from interface 2", "bonds_angstrom": {"O131": 1.913, "O125": 2.001, "O99": 2.081, "O258": 2.106, "O103": 2.183, "O119": 2.192}, "iao_charge": 1.5, "Hf 4f shift, eV": {"HSE06": -0.35, "r²SCAN": -0.33, "PBEsol": -0.31}, "parts_of_PBEsol's_shift_eV": {"initial_state": -0.49, "final_state": 0.18}}, {"atom": "O131", "place": "0.8 Å into the monoclinic HfO₂ from interface 2", "bonds_angstrom": {"Hf7": 1.913, "Hf4": 1.932}, "bond_angles_degrees": [136], "iao_charge": -0.69, "O 1s shift, eV": {"HSE06": -0.48, "r²SCAN": -0.42, "PBEsol": -0.43}, "parts_of_PBEsol's_shift_eV": {"initial_state": -0.54, "final_state": 0.11}}, {"atom": "O103", "place": "2.7 Å into the monoclinic HfO₂ from interface 2", "bonds_angstrom": {"Hf17": 2.138, "Hf11": 2.154, "Hf7": 2.183, "Hf1": 2.254}, "iao_charge": -0.8, "O 1s shift, eV": {"HSE06": 0.57, "r²SCAN": 0.54, "PBEsol": 0.52}, "parts_of_PBEsol's_shift_eV": {"initial_state": 0.43, "final_state": 0.09}}, {"atom": "O119", "place": "2.5 Å into the monoclinic HfO₂ from interface 2", "bonds_angstrom": {"Hf2": 2.072, "Hf7": 2.192, "Hf18": 2.28, "Hf11": 2.293}, "iao_charge": -0.82, "O 1s shift, eV": {"HSE06": 0.51, "r²SCAN": 0.49, "PBEsol": 0.46}, "parts_of_PBEsol's_shift_eV": {"initial_state": 0.38, "final_state": 0.08}}], "with_the_defect": [{"charge": "+2", "net_spin_moment_mu_B": 0, "Fermi levels at which our DFT code's HSE06 has it lowest of the charges that stayed at the defect, in eV over the valence edge of monoclinic HfO₂ where that layer comes nearest, in a gap of 5.68 eV": [0.0, 3.99], "place": "3.5 Å into the monoclinic HfO₂ from interface 2", "new_bonds_angstrom": {"Hf13–O131": 2.14, "Hf18–O131": 2.12}, "broken_bonds_angstrom": {"Hf4–O131": 3.36}, "atoms_with_a_hole": [{"atom": "Hf7", "which": "2.1 Å from the defect's centre", "place": "1.7 Å into the monoclinic HfO₂ from interface 2", "bonds_angstrom": {"O103": 1.951, "O125": 1.969, "O131": 2.05, "O258": 2.054, "O119": 2.124}, "iao_charge": 1.56, "Hf 4f shift, eV": {"HSE06": 1.16, "r²SCAN": 1.09, "PBEsol": 1.01}, "parts_of_PBEsol's_shift_eV": {"initial_state": 0.92, "final_state": 0.09}, "change_eV": {"HSE06": 1.51, "r²SCAN": 1.41, "PBEsol": 1.32}, "parts_of_PBEsol's_change_eV": {"initial_state": 1.41, "final_state": -0.09}, "size_check_eV": -0.08}, {"atom": "O131", "which": "0.4 Å from the defect's centre", "place": "3.2 Å into the monoclinic HfO₂ from interface 2", "bonds_angstrom": {"Hf7": 2.05, "Hf18": 2.116, "Hf13": 2.14}, "bond_angles_degrees": [100, 115, 137], "iao_charge": -0.78, "O 1s shift, eV": {"HSE06": 0.74, "r²SCAN": 0.71, "PBEsol": 0.64}, "parts_of_PBEsol's_shift_eV": {"initial_state": 0.64, "final_state": 0.0}, "change_eV": {"HSE06": 1.22, "r²SCAN": 1.13, "PBEsol": 1.06}, "parts_of_PBEsol's_change_eV": {"initial_state": 1.19, "final_state": -0.13}, "size_check_eV": -0.03}, {"atom": "O103", "which": "3.0 Å from the defect's centre", "place": "2.7 Å into the monoclinic HfO₂ from interface 2", "bonds_angstrom": {"Hf7": 1.951, "Hf17": 2.18, "Hf11": 2.227, "Hf1": 2.363}, "iao_charge": -0.73, "O 1s shift, eV": {"HSE06": 1.88, "r²SCAN": 1.83, "PBEsol": 1.74}, "parts_of_PBEsol's_shift_eV": {"initial_state": 1.66, "final_state": 0.08}, "change_eV": {"HSE06": 1.31, "r²SCAN": 1.28, "PBEsol": 1.22}, "parts_of_PBEsol's_change_eV": {"initial_state": 1.23, "final_state": -0.01}, "size_check_eV": -0.05}, {"atom": "O119", "which": "2.6 Å from the defect's centre", "place": "2.4 Å into the monoclinic HfO₂ from interface 2", "bonds_angstrom": {"Hf2": 2.066, "Hf7": 2.124, "Hf11": 2.341, "Hf18": 2.351}, "iao_charge": -0.82, "O 1s shift, eV": {"HSE06": 1.25, "r²SCAN": 1.19, "PBEsol": 1.11}, "parts_of_PBEsol's_shift_eV": {"initial_state": 1.05, "final_state": 0.06}, "change_eV": {"HSE06": 0.74, "r²SCAN": 0.7, "PBEsol": 0.64}, "parts_of_PBEsol's_change_eV": {"initial_state": 0.67, "final_state": -0.03}, "size_check_eV": -0.01}], "near_atoms_angstrom": {"O131": [-0.19, -0.16, -0.32], "Hf13": [-1.06, 1.72, 0.23], "Hf18": [0.39, -1.94, 0.66], "Hf7": [1.11, 0.46, -1.78], "O119": [1.85, -1.41, -1.1], "O53": [0.04, -0.92, 2.44], "O82": [0.76, 2.33, 0.93], "O125": [-0.06, 2.05, -1.7], "O76": [-2.25, 0.65, 1.63], "O120": [-2.65, 0.74, -0.94], "O87": [-1.58, -2.28, 1.02], "O103": [2.67, 1.09, -0.79], "O74": [2.3, -1.67, 1.57], "Hf11": [3.61, -0.64, 0.25], "O64": [3.07, 0.78, 1.85], "O102": [0.44, -3.61, -0.67], "Hf24": [-1.97, -1.25, 2.89]}, "PBEsol's initial-state changes of the near atoms' lines, with no hole, eV": {"O131 1s": 1.19, "Hf13 4f": 0.62, "Hf18 4f": 0.52, "Hf7 4f": 1.41, "O119 1s": 0.67, "O53 1s": 0.45, "O82 1s": 0.54, "O125 1s": 0.7, "O76 1s": 0.42, "O120 1s": 0.72, "O87 1s": 0.38, "O103 1s": 1.23, "O74 1s": 0.41, "Hf11 4f": 0.57, "O64 1s": 0.44, "O102 1s": 0.43, "Hf24 4f": 0.35}}, {"charge": "0", "net_spin_moment_mu_B": 0, "Fermi levels at which our DFT code's HSE06 has it lowest of the charges that stayed at the defect, in eV over the valence edge of monoclinic HfO₂ where that layer comes nearest, in a gap of 5.68 eV": [4.06, 5.37], "place": "3.5 Å into the monoclinic HfO₂ from interface 2", "atoms_with_a_hole": [{"atom": "Hf7", "which": "2.1 Å from the defect's centre", "place": "1.7 Å into the monoclinic HfO₂ from interface 2", "bonds_angstrom": {"O131": 1.902, "O125": 2.007, "O119": 2.137, "O258": 2.141, "O103": 2.19}, "iao_charge": 1.21, "Hf 4f shift, eV": {"HSE06": -1.16, "r²SCAN": -1.1, "PBEsol": -0.95}, "parts_of_PBEsol's_shift_eV": {"initial_state": -0.73, "final_state": -0.22}, "change_eV": {"HSE06": -0.81, "r²SCAN": -0.78, "PBEsol": -0.65}, "parts_of_PBEsol's_change_eV": {"initial_state": -0.25, "final_state": -0.4}, "size_check_eV": -0.01}, {"atom": "O131", "which": "2.7 Å from the defect's centre", "place": "0.9 Å into the monoclinic HfO₂ from interface 2", "bonds_angstrom": {"Hf7": 1.902, "Hf4": 1.94}, "bond_angles_degrees": [137], "iao_charge": -0.67, "O 1s shift, eV": {"HSE06": -0.54, "r²SCAN": -0.47, "PBEsol": -0.46}, "parts_of_PBEsol's_shift_eV": {"initial_state": -0.44, "final_state": -0.02}, "change_eV": {"HSE06": -0.06, "r²SCAN": -0.05, "PBEsol": -0.03}, "parts_of_PBEsol's_change_eV": {"initial_state": 0.11, "final_state": -0.14}, "size_check_eV": -0.01}, {"atom": "O103", "which": "3.0 Å from the defect's centre", "place": "2.7 Å into the monoclinic HfO₂ from interface 2", "bonds_angstrom": {"Hf17": 2.133, "Hf11": 2.144, "Hf7": 2.19, "Hf1": 2.248}, "iao_charge": -0.79, "O 1s shift, eV": {"HSE06": 0.49, "r²SCAN": 0.47, "PBEsol": 0.46}, "parts_of_PBEsol's_shift_eV": {"initial_state": 0.41, "final_state": 0.05}, "change_eV": {"HSE06": -0.08, "r²SCAN": -0.07, "PBEsol": -0.06}, "parts_of_PBEsol's_change_eV": {"initial_state": -0.02, "final_state": -0.04}, "size_check_eV": -0.01}, {"atom": "O119", "which": "2.5 Å from the defect's centre", "place": "2.5 Å into the monoclinic HfO₂ from interface 2", "bonds_angstrom": {"Hf2": 2.106, "Hf7": 2.137, "Hf18": 2.209, "Hf11": 2.317}, "iao_charge": -0.8, "O 1s shift, eV": {"HSE06": 0.64, "r²SCAN": 0.62, "PBEsol": 0.6}, "parts_of_PBEsol's_shift_eV": {"initial_state": 0.6, "final_state": 0.0}, "change_eV": {"HSE06": 0.12, "r²SCAN": 0.13, "PBEsol": 0.14}, "parts_of_PBEsol's_change_eV": {"initial_state": 0.22, "final_state": -0.08}, "size_check_eV": -0.01}], "near_atoms_angstrom": {"Hf13": [-1.03, 1.74, 0.23], "Hf18": [0.42, -1.87, 0.67], "Hf7": [0.93, 0.39, -1.79], "O119": [1.8, -1.39, -0.99], "O53": [0.06, -0.93, 2.5], "O125": [-0.06, 2.13, -1.62], "O82": [0.77, 2.41, 0.97], "O131": [-0.44, -0.65, -2.6], "O87": [-1.56, -2.15, 0.95], "O76": [-2.23, 0.66, 1.65], "O120": [-2.61, 0.77, -0.91], "O103": [2.74, 1.08, -0.77], "O74": [2.32, -1.65, 1.63], "Hf4": [-2.37, -0.82, -2.48], "O102": [0.41, -3.56, -0.66], "Hf11": [3.61, -0.6, 0.23], "Hf24": [-1.96, -1.22, 2.87]}, "PBEsol's initial-state changes of the near atoms' lines, with no hole, eV": {"Hf13 4f": -0.05, "Hf18 4f": 0.04, "Hf7 4f": -0.25, "O119 1s": 0.22, "O53 1s": 0.13, "O125 1s": -0.02, "O82 1s": 0.06, "O131 1s": 0.11, "O87 1s": 0.09, "O76 1s": 0.03, "O120 1s": 0.05, "O103 1s": -0.02, "O74 1s": 0.0, "Hf4 4f": 0.02, "O102 1s": 0.04, "Hf11 4f": 0.01, "Hf24 4f": 0.03}}, {"charge": "−2", "net_spin_moment_mu_B": 0, "Fermi levels at which our DFT code's HSE06 has it lowest of the charges that stayed at the defect, in eV over the valence edge of monoclinic HfO₂ where that layer comes nearest, in a gap of 5.68 eV": [5.45, 5.68], "place": "3.5 Å into the monoclinic HfO₂ from interface 2", "new_bonds_angstrom": {"Hf13–Hf18": 3.66}, "broken_bonds_angstrom": {"Hf4–O101": 3.03, "Hf4–O137": 3.12}, "atoms_with_a_hole": [{"atom": "Hf7", "which": "2.0 Å from the defect's centre", "place": "1.8 Å into the monoclinic HfO₂ from interface 2", "bonds_angstrom": {"O131": 1.965, "O125": 2.027, "O119": 2.101, "O103": 2.192, "O258": 2.197}, "iao_charge": 1.03, "Hf 4f shift, eV": {"HSE06": -2.68, "r²SCAN": -2.51, "PBEsol": -2.21}, "parts_of_PBEsol's_shift_eV": {"initial_state": -1.59, "final_state": -0.62}, "change_eV": {"HSE06": -2.33, "r²SCAN": -2.19, "PBEsol": -1.91}, "parts_of_PBEsol's_change_eV": {"initial_state": -1.1, "final_state": -0.81}, "size_check_eV": -0.01}, {"atom": "O131", "which": "3.2 Å from the defect's centre", "place": "0.3 Å into the monoclinic HfO₂ from interface 2", "bonds_angstrom": {"Hf4": 1.924, "Hf7": 1.965}, "bond_angles_degrees": [109], "iao_charge": -0.69, "O 1s shift, eV": {"HSE06": -1.88, "r²SCAN": -1.74, "PBEsol": -1.59}, "parts_of_PBEsol's_shift_eV": {"initial_state": -1.31, "final_state": -0.28}, "change_eV": {"HSE06": -1.39, "r²SCAN": -1.32, "PBEsol": -1.17}, "parts_of_PBEsol's_change_eV": {"initial_state": -0.76, "final_state": -0.41}, "size_check_eV": 0.0}, {"atom": "O103", "which": "3.1 Å from the defect's centre", "place": "2.7 Å into the monoclinic HfO₂ from interface 2", "bonds_angstrom": {"Hf17": 2.112, "Hf11": 2.146, "Hf1": 2.185, "Hf7": 2.192}, "iao_charge": -0.77, "O 1s shift, eV": {"HSE06": -0.13, "r²SCAN": -0.11, "PBEsol": -0.05}, "parts_of_PBEsol's_shift_eV": {"initial_state": -0.05, "final_state": 0.0}, "change_eV": {"HSE06": -0.7, "r²SCAN": -0.65, "PBEsol": -0.57}, "parts_of_PBEsol's_change_eV": {"initial_state": -0.48, "final_state": -0.09}, "size_check_eV": 0.02}, {"atom": "O119", "which": "2.6 Å from the defect's centre", "place": "2.4 Å into the monoclinic HfO₂ from interface 2", "bonds_angstrom": {"Hf2": 2.056, "Hf7": 2.101, "Hf11": 2.226, "Hf18": 2.26}, "iao_charge": -0.76, "O 1s shift, eV": {"HSE06": 0.11, "r²SCAN": 0.15, "PBEsol": 0.21}, "parts_of_PBEsol's_shift_eV": {"initial_state": 0.25, "final_state": -0.04}, "change_eV": {"HSE06": -0.4, "r²SCAN": -0.34, "PBEsol": -0.25}, "parts_of_PBEsol's_change_eV": {"initial_state": -0.14, "final_state": -0.11}, "size_check_eV": 0.0}], "near_atoms_angstrom": {"Hf18": [0.39, -1.71, 0.58], "Hf13": [-1.0, 1.65, 0.21], "Hf7": [0.98, 0.34, -1.72], "O119": [1.9, -1.43, -1.07], "O125": [-0.03, 2.1, -1.59], "O53": [0.04, -0.97, 2.53], "O82": [0.78, 2.49, 0.95], "O87": [-1.59, -2.15, 0.99], "O76": [-2.23, 0.63, 1.66], "O120": [-2.63, 0.78, -0.9], "O103": [2.8, 1.16, -0.81], "O131": [-0.14, -0.42, -3.14], "Hf4": [-1.91, -0.71, -2.44], "O74": [2.34, -1.71, 1.64], "Hf11": [3.51, -0.59, 0.22], "O102": [0.45, -3.54, -0.68], "Hf27": [1.79, -0.22, 3.21]}, "PBEsol's initial-state changes of the near atoms' lines, with no hole, eV": {"Hf18 4f": -0.82, "Hf13 4f": -0.4, "Hf7 4f": -1.1, "O119 1s": -0.14, "O125 1s": -0.42, "O53 1s": -0.26, "O82 1s": -0.41, "O87 1s": -0.38, "O76 1s": -0.37, "O120 1s": -0.34, "O103 1s": -0.48, "O131 1s": -0.76, "Hf4 4f": -0.65, "O74 1s": -0.45, "Hf11 4f": -0.62, "O102 1s": -0.42, "Hf27 4f": -0.43}}], "agreement_of_the_functionals_on_the_changes": {"margin": 0.1, "all methods": {"on_each_atom's_sign": {"agree": 10, "disagree": 0, "too_close_to_tell": 2}, "on_each_pair's_order": {"agree": 62, "disagree": 0, "too_close_to_tell": 4}}, "r²SCAN against HSE06": {"on_each_atom's_sign": {"agree": 10, "disagree": 0, "too_close_to_tell": 2}, "on_each_pair's_order": {"agree": 64, "disagree": 0, "too_close_to_tell": 2}, "mean_difference": 0.01, "mean_absolute_difference_as_percent_of_the_mean_size": 6.0, "mean_absolute_difference_in_changes_between_atoms_as_percent_of_their_mean_size": 5.9}, "PBEsol against HSE06": {"on_each_atom's_sign": {"agree": 10, "disagree": 0, "too_close_to_tell": 2}, "on_each_pair's_order": {"agree": 62, "disagree": 0, "too_close_to_tell": 4}, "mean_difference": 0.0508, "mean_absolute_difference_as_percent_of_the_mean_size": 15.8, "mean_absolute_difference_in_changes_between_atoms_as_percent_of_their_mean_size": 15.1}}, "median minutes for one hole on 32 CPUs, with each functional starting from the last one's orbitals": {"PBEsol": 7.7, "r²SCAN": 8.3, "HSE06": 41.6}, "run_times": ["single points of the ground state in VASP, in PBEsol, then r²SCAN, then HSE06, 4 runs (266 to 267 atoms): 3,497 to 7,732 s each on 32 vCPUs (AMD EPYC).", "single points with a core hole in VASP, in PBEsol, then r²SCAN, then HSE06, 25 runs (266 to 267 atoms): 2,689 to 4,860 s each on 32 vCPUs (AMD EPYC, Intel Xeon).", "single points with a core hole in VASP, in PBEsol, then r²SCAN (266 atoms): 2,460 s on 32 vCPUs (AMD EPYC)."]}